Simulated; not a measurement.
{"formula": "Cs2LiYBr6", "space_group": "Fm-3m", "property": "spin–orbit splittings at the band edges", "method": {"name": "r²SCAN with spin–orbit coupling", "program": "dft", "known_error": "In our tests on 11 semiconductors with no atom heavier than tellurium, r²SCAN's split-off energies were typically 5% under the measured ones (in Carrier and Wei, arXiv:cond-mat/0403409), while its gaps are usually too narrow, and its spin splittings have had only one test against measurement (Sakano et al., arXiv:1205.3005)."}, "notes": ["The bands, and so the gap, were made self-consistent with spin–orbit coupling, with no atom moved.", "The crystal has an inversion, which with time reversal keeps every level twofold, so no band's spins are split.", "The remaining notes are on the crystal's structure and ground state.", "The gap of a halide in r²SCAN+rVV10 is typically 25 to 35% too narrow, by our tests."], "structure": {"cell": {"a": 10.962}, "sites": [["Cs", "8c", 0.25, 0.25, 0.25], ["Li", "4a", 0, 0, 0], ["Y", "4b", 0.5, 0.5, 0.5], ["Br", "24e", 0.2472, 0, 0]], "relaxed_in": "r²SCAN+rVV10", "starting_structure": "a calculated one from the Materials Project"}, "values": {"r²SCAN_gap_without_the_coupling_eV": 4.55, "r²SCAN_gap_with_the_coupling_eV": 4.44, "valence_top_at": "Γ", "conduction_bottom_at": "Γ", "valence_spin_splitting_meV": 0, "valence_spin_splitting_coefficient_α_eV_Å": 0, "conduction_split_off_energy_eV": 0.06, "conduction_spin_splitting_meV": 0, "conduction_spin_splitting_coefficient_α_eV_Å": 0}, "measured": ["Measured: band gap 5.7 eV."], "ground_state": {"method": "r²SCAN+rVV10", "program": "dft", "energy_above_hull_meV_per_atom": 0, "magnetic_order": "none"}, "notes_on_the_results": {"notes": ["Without the coupling, the valence edge at Γ is a threefold level. With it, the second pair of levels there lies under 1 meV lower than the first, and the third 184 meV lower. The closest fit to one threefold level has a split-off energy of 184 meV. That doesn't count as a value, since without the coupling another level lies only 267 meV beyond it, and may be among those pairs.", "Without the coupling, the conduction edge at Γ is a threefold level. With it, the edge there is fourfold, counting spins, and a twofold level lies 60 meV higher, which is the split-off energy."]}, "run_times": {"this_property": ["r²SCAN single point, 2 runs (10 atoms): 6 s (5×5×5 k-mesh) and 9 s (3×3×3 k-mesh) on 4 vCPUs (AMD EPYC).", "r²SCAN single point with band energies, 2 runs (10 atoms, 3×3×3 k-mesh): 4 s (bands at 2 k-points) and 9 s (bands at 20 k-points) on 4 vCPUs (AMD EPYC).", "r²SCAN+SOC single point with band energies (10 atoms, 3×3×3 k-mesh, with a search for the band edges over many further k-points): 15 s on 16 vCPUs (Intel Xeon).", "Together these used 5.9 vCPU-minutes."]}}